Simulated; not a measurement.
{"formula": "SrY2S4", "space_group": "Cmcm", "property": "orbital make-up of the electronic states", "method": {"name": "r²SCAN+rVV10, with Löwdin's projections of the states", "program": "our DFT code", "known_error": "In our tests on 61 crystals, our DFT code and VASP agreed within 0.05 eV on a centre and 1 point on a share nine times in ten, but another choice of orbitals often changes a share by 10 to 60% of itself, and typically moves a centre by 0.1 eV, or by 0.3 for an early metal's d and 0.7 for a metal's p."}, "notes": ["Our DFT code projects the states on free atoms' orbitals, made orthogonal by Löwdin's method, and our own script averages over energy, so counts and shares are approximate.", "A shell's centre is the mean energy of the middle 80% of its filled states, over all its element's atoms, and its marks are the means around their 10% and 90% points. Its count includes its share of the bonds, so a formally empty shell has one too.", "Energies are from the valence-band top, and states are counted down to −17 eV. A shell may have gaps between its marks, so its centre is a mean and needn't be a level. Weight in a distant band can pull a mark far out, and the centre too.", "The shares of the highest filled and the lowest empty state are means over any states that are degenerate with them. Those within 0.3 eV can differ, since a flatter band nearby can outweigh that state.", "The rest of the states lies in shells that aren't named, such as most elements' outer s, or in no orbital, as between the atoms. Most metals' empty p shells aren't projected on, so their neighbours' counts and shares take in part of that weight.", "The empty d shell of Sr is projected on for the shares, and not for the counts.", "The d shells of Sr and Y are wide enough to take in part of the neighbours' states, so their weight in the filled states can be too high.", "The remaining notes are on the crystal's structure and ground state.", "The gap in r²SCAN+rVV10 is typically 20 to 30% too narrow, by our tests."], "caution": "The crystal's structure or ground state is in some doubt; see the notes after the results.", "values": {"filled_shells": {"Y 4d": {"electrons_per_atom": 1.8, "centre_eV": null, "lower_mark_eV": null, "upper_mark_eV": -1.1}, "S 3p": {"electrons_per_atom": 5.0, "centre_eV": -1.78, "lower_mark_eV": -3.1, "upper_mark_eV": -0.6}}, "shares_within_0.3_eV_of_the_valence_band_top_percent": {"S 3p": 92, "Y 4d": 4, "Sr 4d": 2, "the rest": 2}, "shares_within_0.3_eV_of_the_conduction_band_bottom_percent": {"Y 4d": 76, "Sr 4d": 11, "S 3p": 7, "the rest": 6}, "shares_of_the_highest_filled_state_percent": {"S 3p": 96, "Sr 4d": 1, "Y 4d": 1, "the rest": 2}, "shares_of_the_lowest_empty_state_percent": {"Y 4d": 76, "Sr 4d": 13, "S 3p": 6, "the rest": 5}}, "structure": {"cell": {"a": 3.956, "b": 12.995, "c": 13.351}, "sites": [["Sr", "4c", 0, 0.1124, 0.25], ["Y", "8f", 0, 0.3657, 0.0692], ["S", "4a", 0, 0, 0], ["S", "4c", 0, 0.4491, 0.25], ["S", "8f", 0, 0.2701, 0.615]], "relaxed_in": "r²SCAN+rVV10", "starting_structure": "a calculated one from the Alexandria database"}, "ground_state": {"method": "r²SCAN+rVV10", "program": "our DFT code", "energy_above_hull_meV_per_atom": 15, "magnetic_order": "none"}, "notes_on_the_results": {"notes": ["Part of Y 4d lies far down, among the s bands, which pull its lower mark down to −11.5 eV, and can pull its centre too, which comes out at −3.21 eV, so neither is given as a value.", "The remaining notes are on the crystal's structure and ground state.", "The crystal lies 15 meV per atom above another structure of this formula, one from the Materials Project in space group Pnma."]}, "run_times": {"this_property": ["Our DFT code, r²SCAN+rVV10 single point with density of states, 2 runs (14 atoms, 147 k-points, 1,125-point k-mesh for the density of states): 35 to 43 s each on 16 vCPUs (AMD EPYC).", "Of these, the runs added for the analysis of the shells (methods run: r²SCAN+rVV10) used 11 vCPU-minutes.", "Of these, the runs added for the analysis of the band edges (methods run: r²SCAN+rVV10) used 9.3 vCPU-minutes.", "A calculation may also rest on runs that weren't added for it."]}}